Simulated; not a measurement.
{"formula": "TaTc", "space_group": "Pm-3m", "property": "Bader charges", "method": {"name": "r²SCAN, with Bader's analysis of the density", "program": "our DFT code", "known_error": "In our tests on over 100 crystals, our DFT code's and VASP's mean charges of an element differed by 0.01 e in the median, and by about 0.3 e at most, in perchlorates, where our DFT code's match a calculation with all the electrons."}, "notes": ["A Bader charge is not an oxidation state: in a salt it's usually smaller, and in an alloy it also counts how the atoms share the space.", "Our own script averages the atoms' charges, and gives any maximum of the density on a bond between two like atoms of a non-metal or metalloid to those atoms.", "Electrons between the atoms, as in an electride, count as an atom's unless the density has a maximum there.", "The values leave out spin–orbit coupling."], "values": {"mean_charges_e": {"Ta": 1.06, "Tc": -1.06}, "mean_basin_volumes_Å3": {"Ta": 13.8, "Tc": 18.1}}, "structure": {"cell": {"a": 3.171}, "sites": [["Ta", "1a", 0, 0, 0], ["Tc", "1b", 0.5, 0.5, 0.5]], "relaxed_in": "r²SCAN", "starting_structure": "a measured one from the Crystallography Open Database"}, "ground_state": {"method": "r²SCAN", "program": "our DFT code", "energy_above_hull_meV_per_atom": 0, "magnetic_order": "none"}, "run_times": {"this_property": ["Our DFT code, r²SCAN single point with Bader charges (2 atoms, 6,912 k-points): 8 s on 4 vCPUs (AMD EPYC)."]}}